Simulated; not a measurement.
{"formula": "Fe2TiSb", "space_group": "Fm-3m", "property": "plasma frequency and Fermi velocity", "method": {"name": "r²SCAN", "program": "The DFT code and BoltzTraP2 26.3.1", "known_error": "In our tests on 28 metals, its plasma frequencies missed the measured ones by 13% in the median and were mostly too high, most of all in the magnets Fe and FeSn, at 1.7 and 2.6 times the measured."}, "notes": ["BoltzTraP2 interpolated the bands from 432 irreducible k-points. The sums over the Fermi surface are at 300 K, without spin–orbit coupling, averaged over magnetic domains. The plasma frequency is Drude's, unscreened. All electrons are taken to have one mean free path λ, which isn't calculated. Correlations that make electrons heavier are left out.", "These are the figures of the magnetic order that is given, and can change much with that order.", "The remaining notes are on the crystal's structure and ground state.", "r²SCAN puts the magnetic metals Cr, Fe and Co too low in energy beside many of their compounds, so one that has been made can seem unstable, most of all where that element is among its competing phases.", "r²SCAN can give a metal moments that are too large, or that the real one lacks, and can choose the wrong order."], "caution": "The crystal's structure or ground state is in some doubt; see the notes after the results.", "values": {"plasma_frequency_eV": 3.45, "rms_fermi_velocity_1e5_m_per_s": 4.71, "resistivity_times_mean_free_path_1e-16_ohm_m2": 20.6}, "structure": {"cell": {"a": 6.065}, "sites": [["Fe", "8c", 0.25, 0.25, 0.25], ["Ti", "4a", 0, 0, 0], ["Sb", "4b", 0.5, 0.5, 0.5]], "relaxed_in": "r²SCAN", "starting_structure": "a calculated one from the Open Quantum Materials Database"}, "ground_state": {"method": "r²SCAN", "program": "dft", "energy_above_hull_meV_per_atom": 137, "magnetic_order": "antiferromagnetic"}, "notes_on_the_results": {"notes": ["On their own k-mesh, these sums have 0.29 states per eV and atom at the Fermi level.", "The remaining notes are on the crystal's structure and ground state.", "In its magnetic order, a distortion strains the crystal by up to 2.4%, which is averaged out in the structure that is given."]}, "run_times": {"this_property": ["r²SCAN single point with band energies, 5 runs (8 atoms, 768 k-points, spin-polarised): from 13 s (bands at 75 k-points) to 39 s (bands at 320 k-points) on 16 vCPUs (Intel Xeon), summing to 2.4 min.", "BoltzTraP2, band interpolation and Boltzmann transport, 3 runs (8 atoms, 10 bands): from 5 s (75 irreducible k-points) to 6 s (432 irreducible k-points) on 4 vCPUs (AMD EPYC), summing to 16 s.", "Together these used 39 vCPU-minutes."]}}